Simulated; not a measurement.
{"formula": "Ti4MnPd15", "space_group": "P4/mmm", "property": "Bader charges", "method": {"name": "r²SCAN, with Bader's analysis of the density", "program": "our DFT code", "known_error": "In our tests on over 100 crystals, our DFT code's and VASP's mean charges of an element differed by 0.01 e in the median, and by about 0.3 e at most, in perchlorates, where our DFT code's match a calculation with all the electrons."}, "notes": ["Sites are numbered by element in the order of the structure's list, and are given only where an element's atoms differ by 0.05 e or more.", "A Bader charge is not an oxidation state: in a salt it's usually smaller, and in an alloy it also counts how the atoms share the space.", "Our own script averages the atoms' charges, and gives any maximum of the density on a bond between two like atoms of a non-metal or metalloid to those atoms.", "Electrons between the atoms, as in an electride, count as an atom's unless the density has a maximum there.", "The remaining notes are on the crystal's structure and ground state.", "r²SCAN can give a metal moments that are too large, or that the real one lacks, and can choose the wrong order."], "caution": "The crystal's structure or ground state is in some doubt; see the notes after the results.", "values": {"mean_charges_e": {"Ti": 1.59, "Mn": 0.93, "Pd": -0.49}, "charges_of_unlike_sites_e": {"Pd1": -0.4, "Pd2": -0.52, "Pd3": -0.5, "Pd4": -0.51, "Pd5": -0.45, "Pd6": -0.51}, "mean_basin_volumes_Å3": {"Ti": 9.6, "Mn": 11.2, "Pd": 16.4}}, "structure": {"cell": {"a": 3.895, "c": 19.51}, "sites": [["Ti", "2g", 0, 0, 0.196], ["Ti", "2g", 0, 0, 0.3992], ["Mn", "1a", 0, 0, 0], ["Pd", "1c", 0.5, 0.5, 0], ["Pd", "2e", 0, 0.5, 0.5], ["Pd", "2h", 0.5, 0.5, 0.2025], ["Pd", "2h", 0.5, 0.5, 0.4008], ["Pd", "4i", 0, 0.5, 0.1033], ["Pd", "4i", 0, 0.5, 0.3018]], "relaxed_in": "r²SCAN", "starting_structure": "a calculated one from the Alexandria database"}, "ground_state": {"method": "r²SCAN", "program": "our DFT code", "energy_above_hull_meV_per_atom": 0, "magnetic_order": "ferromagnetic", "kind_of_order_is_decided_in_this_method": false}, "notes_on_the_results": {"notes": ["The remaining notes are on the crystal's structure and ground state.", "The magnetic order is undecided, since the lowest states are too close to rank with confidence."]}, "run_times": {"this_property": ["Our DFT code, r²SCAN single point with Bader charges (20 atoms, 784 k-points, spin-polarised): 3.2 min on 16 vCPUs (Intel Xeon)."]}}